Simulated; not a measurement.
{"material": "amorphous GeO₂", "defect": "H in place of O", "method": "These results are calculated by density functional theory, in the hybrid HSE06 unless a key names another functional. The film is modelled by 6 periodic cells, with no surface, which were chosen from 11 for a low energy and a wide gap. First the learned potential PET-MAD-S 1.6 quenched them from the melt at about 60 K/ps, with springs to keep hot anions from pairing. r²SCAN then aged each by keeping whichever of over 100 local disturbances lowered it, and r²SCAN+rVV10 relaxed it to zero stress. Plain r²SCAN then relaxed its atoms once more. Each site is a random O atom of a cell. The film only relaxes about the defect, and isn't melted or annealed with it, so an impurity that was there during growth may be bonded otherwise. Our plane-wave PAW DFT code relaxed each charge at fixed volume and spin, first in r²SCAN (500 eV) from distorted starts and from the neighbouring charges' structures, and then in HSE06 (450 eV) from the best of those, at the k-point (¼, ¼, ¼), with Γ too for the band edges. Spin–orbit coupling and zero-point motion are left out. Charged cells have Kumagai and Oba's correction, and vertical levels that of Gake et al., both in our own code, with the film's dielectric constants from perturbation theory in r²SCAN, at Γ in one to three of its cells.", "known_error": "In our tests, mostly on vacancies, H and main-group guests in oxides and nitrides, a site's thermodynamic level in HSE06 moved by 0.05 eV in VASP at the same structures (root mean square), by 0.2 in a cell four times as large, and by 0.2 with 60% more starts, which moved a mean of six sites by 0.1. Most hardly moved, and a few by 1 eV or more. Those starts moved HSE06's vertical levels by 0.4 eV, and formation energies in both HSE06 and r²SCAN by 0.2, apart from two sites in Si₃N₄. Where we compared them, HSE06's gaps of such cells lay from about 1.5 eV under measured ones (SiO₂ and AlN) to about 1 over (Nb₂O₅), so whether a level near an edge is in a real film's gap isn't settled.", "check_against_measurements": "In HSE06, eleven vertical levels in amorphous oxides were 0.9 eV from measured absorption, photoemission and detrapping energies (root mean square), which misses our bar of 0.6, though an absorption also has the attraction that these leave out. The error in a change was 1.2 eV, against 2.1 for predicting none. HSE06's thermodynamic levels in two silicate glasses failed against redox potentials in melts: under 80% of pairs were in order, and changes were worse than predicting none. A melt compensates each charge and these cells don't, and the errors follow the defect's charge, by about 1 eV for each unit.", "definitions": "A level is the Fermi level at which two relaxed charges are equal in energy, whatever barrier lies between them. A vertical level keeps the atoms of its first charge, and has no attraction between electron and hole. Each method's edges are its own highest filled and lowest empty levels of the same cell with nothing added. They can be tail states, and they and the film's own traps can lie on the miscoordinated atoms that a fast quench leaves. U is the level at which a charge gains an electron less that at which it loses one. It is given only at sites where every carrier is on or beside the defect, so its mean needn't be the difference of the mean levels. A carrier counts as spread if under about half of it lies in a sphere of 15 atoms' volume. So small a cell can't hold a shallow, hydrogen-like state. A state with no unpaired electron is spin-restricted. Each method has its own state of each charge, which is the lowest that it found, except that one with a spread carrier has to be 0.7 eV lower to count, and one with a carrier trapped elsewhere 0.5 eV. Charges that weren't tried can be lower, as the film itself can trap further carriers. A bond is any contact within 0.45 Å of the covalent radii's sum that no third atom bridges at over 80°. Formation energies have the Fermi level at the method's own valence edge, and exchange atoms with H₂ molecules and O₂ molecules. They leave out what the glass itself gained, where undoing the defect shows a gain. An atom's spin or share is that in its Voronoi cell.", "charges_tried": ["+1", "0", "−1"], "site": "6 of 6", "place_angstrom": [5.13, 8.65, 10.6], "bonds_of_the_O_that_was_there_in_r2scan": "Ge at 1.76, Ge at 1.77 Å", "the_host_cells_atoms_by_number_of_bonds_in_r2scan": {"Ge": {"4": 36}, "O": {"2": 72}}, "structure_before_relaxing_made_from_the_r2scan_host": {"lattice_angstrom": [[12.216, -0.336, -0.375], [-0.352, 12.298, 0.174], [-0.378, 0.186, 11.481]], "positions_angstrom": {"Ge1": [4.86, 0.44, 0.19], "Ge2": [6.83, 8.52, 10.1], "Ge3": [-0.54, 3.35, 10.43], "Ge4": [0.73, 9.36, 10.86], "Ge5": [4.32, 2.21, 8.97], "Ge6": [9.07, 8.0, 1.31], "Ge7": [1.39, 0.42, 5.83], "Ge8": [5.92, 10.61, 8.27], "Ge9": [1.84, 3.31, 5.37], "Ge10": [2.24, 6.26, 4.77], "Ge11": [1.4, 2.48, 8.1], "Ge12": [11.34, 9.26, 7.46], "Ge13": [0.03, 0.58, 3.05], "Ge14": [2.13, 7.08, 8.0], "Ge15": [7.05, 9.04, 5.98], "Ge16": [1.27, 8.75, 3.51], "Ge17": [6.58, 1.39, 7.22], "Ge18": [6.08, 2.75, 1.65], "Ge19": [10.29, 5.98, 3.48], "Ge20": [3.29, 4.46, 1.14], "Ge21": [4.14, 5.23, 9.86], "Ge22": [1.81, 9.72, 6.42], "Ge23": [4.03, 10.02, 10.54], "Ge24": [-0.35, 6.58, 10.3], "Ge25": [3.63, 7.49, 2.4], "Ge26": [1.88, 1.79, 1.03], "Ge27": [6.91, 4.95, 11.27], "Ge28": [7.38, 5.02, 2.96], "Ge29": [11.21, 3.07, 3.67], "Ge30": [9.01, 1.97, 5.55], "Ge31": [6.43, 7.96, 3.19], "Ge32": [9.42, 6.96, 6.29], "Ge33": [11.46, 10.01, 1.29], "Ge34": [9.22, 1.82, 8.48], "Ge35": [9.28, 11.52, 6.87], "Ge36": [8.71, 6.24, 9.04], "O37": [11.63, 1.87, 2.5], "O38": [2.03, 3.4, 1.7], "O39": [2.29, 3.55, 7.04], "O40": [2.88, 4.55, 10.86], "O41": [0.54, 10.41, 0.48], "O42": [0.18, 3.42, 8.85], "O43": [-0.02, 9.72, 9.33], "O44": [9.75, 2.62, 7.01], "O45": [10.88, 11.55, 1.84], "O46": [1.59, 0.6, 2.27], "O47": [3.52, 6.52, 8.88], "O48": [2.37, 8.69, 2.14], "O49": [0.56, 1.89, -0.12], "O50": [5.15, 1.23, 10.16], "O51": [9.58, 0.33, 5.34], "O52": [1.99, 6.26, 6.47], "O53": [7.41, 7.42, 8.84], "O54": [8.11, 7.6, -0.08], "O55": [2.33, 1.67, 4.97], "O56": [-0.35, 4.98, 11.04], "O57": [7.47, 2.04, 8.59], "O58": [10.27, 6.95, 2.03], "O59": [6.99, 3.31, 3.04], "O60": [6.51, 3.29, 11.62], "O61": [4.78, 3.91, 1.82], "O62": [9.41, 0.08, 8.22], "O63": [2.63, 1.84, 9.15], "O64": [5.15, 8.23, 2.01], "O65": [6.4, 11.95, 7.29], "O66": [4.89, 1.72, 7.39], "O67": [8.73, 5.37, 3.98], "O68": [9.08, 5.65, 7.42], "O69": [2.01, 11.43, 6.69], "O70": [8.31, 10.18, 6.35], "O71": [6.22, 6.23, 3.46], "O72": [10.04, 9.28, 0.63], "O73": [10.02, 8.15, 7.45], "O74": [4.78, 3.89, 8.95], "O75": [5.81, 9.23, 7.19], "O76": [5.75, 1.04, 1.59], "O77": [2.24, 9.49, 4.76], "O78": [9.56, 2.81, 4.15], "O79": [-0.15, 12.2, 4.83], "O80": [3.34, 1.26, 0.28], "O81": [10.88, 10.87, 7.05], "O82": [10.2, 6.75, 9.81], "O83": [3.65, 7.04, 4.11], "O84": [11.3, 4.65, 2.97], "O85": [0.3, 7.75, 11.42], "O86": [0.6, 6.76, 8.8], "O87": [2.43, 4.57, 4.33], "O88": [7.99, 8.47, 2.6], "O89": [8.1, 4.91, 10.01], "O90": [4.17, 11.19, 11.86], "O91": [10.01, 2.49, 9.87], "O92": [2.62, 8.74, 7.64], "O93": [0.89, 7.09, 3.99], "O94": [7.26, 2.0, 5.72], "O95": [0.08, 3.34, 5.4], "O96": [2.45, 9.33, 10.61], "O97": [4.36, 10.87, 9.03], "O98": [10.63, 6.73, 5.05], "O99": [-0.19, 9.58, 3.14], "O100": [7.88, 5.41, 1.32], "O101": [7.87, 7.52, 5.71], "O102": [6.14, 9.1, 4.48], "O103": [7.12, 10.16, 9.5], "O104": [0.17, 9.12, 6.52], "O105": [5.48, 5.87, 10.8], "O106": [0.64, 1.18, 7.22], "O107": [3.06, 6.14, 1.46], "H108": [5.13, 8.65, 10.6]}}, "gap_in_hse06_ev": 5.16, "gap_in_r2scan_ev": 3.88, "levels": [{"charges": "+1/0", "above_valence_edge_in_hse06_ev": 3.37, "below_conduction_edge_in_hse06_ev": 1.79, "above_valence_edge_in_r2scan_ev": 2.41, "notes_on_hse06": ["Here the spin changes on the atoms beside the H, and hardly on the H itself."]}, {"charges": "0/−1", "above_valence_edge_in_hse06_ev": 3.98, "below_conduction_edge_in_hse06_ev": 1.18, "above_valence_edge_in_r2scan_ev": 3.05, "notes_on_hse06": ["Here the spin changes on the atoms beside the H, and hardly on the H itself."]}], "vertical_levels": [{"from_charge": "0", "to_charge": "+1", "above_valence_edge_in_hse06_ev": 1.39, "below_conduction_edge_in_hse06_ev": 3.77}, {"from_charge": "0", "to_charge": "−1", "above_valence_edge_in_hse06_ev": 5.37, "below_conduction_edge_in_hse06_ev": -0.21, "notes_on_hse06": ["Here it lies within the conduction band."]}, {"from_charge": "−1", "to_charge": "0", "above_valence_edge_in_hse06_ev": 2.6, "below_conduction_edge_in_hse06_ev": 2.56}], "u_by_charge_in_hse06_ev": {"0": 0.61}, "states_in_hse06": [{"charge": "+1", "unpaired_electrons": 0, "lowest_of_the_charges_tried_at_fermi_levels": "below 3.37 eV", "formation_energy_in_hse06_ev": 0.07, "formation_energy_in_r2scan_ev": 1.06, "correction_included_in_hse06_ev": 0.24, "bonds_of_the_added_H": "Ge at 1.51 Å", "unpaired_electrons_tried_in_either_method": [0], "starts": {"HSE06": 1, "r²SCAN": 10}, "largest_force_ev_per_angstrom": 0.009, "relaxed_positions_of_atoms_that_moved_over_0.15_angstrom": {"Ge1": [4.74, 0.58, 0.21], "Ge2": [6.82, 7.72, 9.95], "Ge4": [0.25, 9.5, 10.82], "Ge8": [5.58, 10.22, 8.43], "Ge12": [11.15, 9.16, 7.5], "Ge14": [2.3, 7.12, 7.95], "Ge17": [6.61, 1.06, 7.42], "Ge21": [4.31, 5.32, 9.77], "Ge23": [3.4, 10.17, 10.62], "Ge24": [-0.19, 6.51, 10.27], "Ge26": [1.83, 1.92, 1.07], "Ge27": [7.13, 4.98, 11.23], "Ge32": [9.34, 6.91, 6.07], "Ge33": [11.24, 10.02, 1.43], "Ge34": [9.27, 1.66, 8.51], "Ge35": [9.34, 11.47, 6.7], "Ge36": [8.91, 5.93, 8.76], "O38": [1.92, 3.59, 1.6], "O40": [3.17, 4.74, 10.91], "O41": [0.29, 10.42, 0.63], "O43": [-0.95, 9.69, 9.59], "O45": [10.78, 11.57, 2.01], "O47": [3.77, 6.63, 8.81], "O51": [9.76, 0.35, 5.26], "O53": [7.6, 7.11, 8.56], "O54": [8.36, 7.3, -0.27], "O57": [7.54, 1.8, 8.72], "O60": [6.23, 3.54, 11.54], "O61": [4.68, 3.94, 2.0], "O62": [9.5, -0.05, 8.1], "O63": [2.68, 1.99, 9.2], "O65": [6.37, 11.63, 7.81], "O68": [9.15, 5.47, 7.09], "O70": [8.17, 10.3, 6.16], "O72": [9.83, 9.34, 0.7], "O73": [9.82, 8.1, 7.24], "O75": [5.8, 9.04, 7.17], "O77": [2.02, 9.51, 4.83], "O78": [9.5, 2.88, 4.29], "O80": [3.4, 1.65, 0.41], "O81": [10.88, 10.7, 6.77], "O82": [10.39, 6.51, 9.43], "O86": [0.93, 6.68, 8.93], "O88": [7.88, 8.33, 2.43], "O89": [8.25, 4.77, 9.93], "O90": [3.65, 11.38, 11.88], "O92": [2.85, 8.73, 7.54], "O94": [7.3, 1.54, 5.88], "O96": [1.74, 10.02, 10.12], "O97": [4.1, 10.76, 9.11], "O98": [10.63, 6.85, 4.88], "O99": [-0.38, 9.48, 3.21], "O101": [7.79, 7.51, 5.56], "O103": [6.19, 9.3, 9.86], "O104": [0.32, 8.91, 7.02], "O105": [5.82, 6.16, 10.5], "H108": [3.92, 8.86, 11.15]}}, {"charge": "0", "unpaired_electrons": 1, "carriers": "on or beside the defect", "lowest_of_the_charges_tried_at_fermi_levels": "above 3.37 eV and below 3.98 eV", "formation_energy_in_hse06_ev": 3.44, "formation_energy_in_r2scan_ev": 3.47, "bonds_of_the_added_H": "Ge at 1.51 Å", "atoms_with_most_spin": [{"atom": "Ge2", "spin": 0.5, "from_the_added_atom_angstrom": 2.8, "bonds": "O at 1.76, O at 1.77, O at 1.80 Å"}, {"atom": "O103", "spin": 0.18, "from_the_added_atom_angstrom": 3.2, "bonds": "Ge at 1.77, Ge at 1.80 Å"}], "other_minima": [{"uncorrected_energy_over_this_in_hse06_ev": -0.23, "unpaired_electrons": 1, "carriers": "some trapped elsewhere in the film"}], "unpaired_electrons_tried_in_either_method": [1], "starts": {"HSE06": 2, "r²SCAN": 16}, "largest_force_ev_per_angstrom": 0.021, "relaxed_positions_of_atoms_that_moved_over_0.15_angstrom": {"Ge1": [4.76, 0.56, 0.22], "Ge2": [6.85, 8.22, 9.96], "Ge4": [0.45, 9.48, 10.82], "Ge8": [5.86, 10.49, 8.36], "Ge23": [3.67, 10.15, 10.61], "Ge33": [11.35, 10.0, 1.4], "Ge36": [8.84, 6.09, 8.92], "O41": [0.41, 10.42, 0.6], "O43": [-0.66, 9.73, 9.52], "O53": [7.61, 7.31, 8.65], "O54": [8.28, 7.43, -0.23], "O65": [6.34, 11.85, 7.4], "O68": [9.17, 5.54, 7.28], "O73": [9.95, 8.11, 7.31], "O80": [3.36, 1.57, 0.35], "O81": [10.87, 10.81, 6.85], "O82": [10.32, 6.63, 9.65], "O86": [0.75, 6.77, 8.82], "O90": [3.8, 11.34, 11.9], "O92": [2.79, 8.73, 7.58], "O96": [2.0, 9.9, 10.2], "O103": [7.01, 9.98, 9.6], "O104": [0.29, 9.03, 6.78], "H108": [4.35, 8.88, 11.06]}}, {"charge": "−1", "unpaired_electrons": 0, "carriers": "on or beside the defect", "lowest_of_the_charges_tried_at_fermi_levels": "above 3.98 eV", "formation_energy_in_hse06_ev": 7.42, "formation_energy_in_r2scan_ev": 6.52, "correction_included_in_hse06_ev": 0.33, "bonds_of_the_added_H": "Ge at 1.50 Å", "other_minima": [{"uncorrected_energy_over_this_in_hse06_ev": -0.21, "unpaired_electrons": 0, "carriers": "some trapped elsewhere in the film"}], "unpaired_electrons_tried_in_either_method": [0, 2], "starts": {"HSE06": 2, "r²SCAN": 20}, "largest_force_ev_per_angstrom": 0.013, "relaxed_positions_of_atoms_that_moved_over_0.15_angstrom": {"Ge2": [6.92, 8.3, 9.93], "Ge4": [0.45, 9.57, 10.77], "Ge8": [5.87, 10.53, 8.43], "Ge23": [3.66, 9.87, 10.72], "Ge33": [11.32, 10.02, 1.4], "Ge36": [8.85, 6.1, 8.92], "O41": [0.35, 10.45, 0.6], "O43": [-0.8, 9.74, 9.57], "O47": [3.68, 6.5, 8.82], "O53": [7.63, 7.3, 8.67], "O54": [8.23, 7.48, -0.2], "O65": [6.41, 11.85, 7.42], "O68": [9.18, 5.55, 7.27], "O70": [8.27, 10.2, 6.2], "O72": [9.86, 9.38, 0.76], "O73": [9.92, 8.14, 7.29], "O77": [2.11, 9.54, 4.81], "O80": [3.39, 1.61, 0.34], "O81": [10.85, 10.82, 6.84], "O82": [10.34, 6.63, 9.64], "O85": [0.37, 7.88, 11.33], "O86": [0.79, 6.76, 8.83], "O90": [3.71, 11.29, 11.97], "O92": [2.82, 8.71, 7.55], "O96": [1.91, 10.11, 10.09], "O97": [4.39, 10.81, 9.24], "O103": [7.18, 10.0, 9.52], "O104": [0.29, 9.05, 6.87], "H108": [5.44, 8.11, 10.14]}}]}